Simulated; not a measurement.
{"series": "Hf0.5Zr0.5O2, in a cell of 32 formula units, as a film at -3% strain", "what_changes": "the film's plane", "about": "These values are gathered from the members' own records, and the series may have further members that aren't given here. A pair of members is compared in the methods that have both. The methods disagree on it if two put it in opposite orders, each by more than any stated margin, and it's otherwise too close to tell if one is within that margin. Signs are counted likewise. A percentage is null where the mean size is within the margin. Agreement between methods doesn't show that they're right.", "quantities": [{"quantity": "the monoclinic (P2₁/c) phase's energy over that of the polar phase in the film's named orientation, in meV per formula unit"}, {"quantity": "the tetragonal (P4₂/nmc) phase's energy over that of the polar phase in the film's named orientation, in meV per formula unit"}, {"quantity": "the best-oriented polar phase's energy over that of the polar phase in the film's named orientation, in meV per formula unit"}, {"quantity": "the polar phase's gap, in eV", "methods_and_checks": ["DFT, from structures that the learned potential PET-MAD proposed. Each semilocal functional has its own relaxations, and any other method is a single point on those of r²SCAN+rVV10. A film is a bulk cell, strained from its own composition's stress-free polar phase. The gap counts a defect's level. The nearest checks against measurements follow. The HSE06 gap, against a film of Hf0.5Zr0.5O2: 6% too high on 1 value (mark 10%). This met our marks."], "agreement": {"margin": 0.03, "all methods": {"on_each_pair's_order": {"agree": 5, "disagree": 0, "too_close_to_tell": 1}}}}, {"quantity": "the barrier to uniform reversal by the tetragonal structure, in meV per formula unit"}, {"quantity": "the barrier to uniform reversal across the cation planes, in meV per formula unit"}, {"quantity": "the barrier on the lowest free path found, in meV per formula unit"}, {"quantity": "the polarisation that reverses by the tetragonal structure, in μC/cm²", "methods_and_checks": ["DFT, from structures that the learned potential PET-MAD proposed. Each semilocal functional has its own relaxations, and any other method is a single point on those of r²SCAN+rVV10. A film is a bulk cell, strained from its own composition's stress-free polar phase. The nearest checks against measurements follow, for r²SCAN+rVV10. The polarisation by the tetragonal route, against spontaneous ones inferred from Y-doped HfO2 films: 12% off on 3 values (mark 20%). This met our marks. That polarisation, against √3 times the remanent one of (111) HfO2 films with Ce, Y or Zr: 2.1 times as large on 5 values (mark 20%); the changes are 46% off; 2 of 2 go the right way. This missed our marks. A remanent value counts only the part of a film that is polar and switches."], "agreement": {"margin": 0.3, "all methods": {"on_each_pair's_order": {"agree": 3, "disagree": 0, "too_close_to_tell": 3}}}}, {"quantity": "the polarisation that reverses across the cation planes, in μC/cm²", "methods_and_checks": ["DFT, from structures that the learned potential PET-MAD proposed. Each semilocal functional has its own relaxations, and any other method is a single point on those of r²SCAN+rVV10. A film is a bulk cell, strained from its own composition's stress-free polar phase. The nearest checks against measurements follow, for r²SCAN+rVV10. The polarisation by the tetragonal route, against spontaneous ones inferred from Y-doped HfO2 films: 12% off on 3 values (mark 20%). This met our marks. That polarisation, against √3 times the remanent one of (111) HfO2 films with Ce, Y or Zr: 2.1 times as large on 5 values (mark 20%); the changes are 46% off; 2 of 2 go the right way. This missed our marks. A remanent value counts only the part of a film that is polar and switches."], "agreement": {"margin": 0.3, "all methods": {"on_each_pair's_order": {"agree": 0, "disagree": 2, "too_close_to_tell": 4}}}}]}